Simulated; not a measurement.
{"formula": "Sr2ZnAl", "space_group": "P2_1/m", "property": "orbital make-up of the electronic states", "method": {"name": "r²SCAN, with Löwdin's projections of the states", "program": "our DFT code", "known_error": "In our tests on 61 crystals, our DFT code and VASP agreed within 0.05 eV on a centre and 1 point on a share nine times in ten, but another choice of orbitals often changes a share by 10 to 60% of itself, and typically moves a centre by 0.1 eV, or by 0.3 for an early metal's d and 0.7 for a metal's p."}, "notes": ["Our DFT code projects the states on free atoms' orbitals, made orthogonal by Löwdin's method, and our own script averages over energy, so counts and shares are approximate.", "A shell's centre is the mean energy of the middle 80% of its filled states, over all its element's atoms, and its marks are the means around their 10% and 90% points. Its count includes its share of the bonds, so a formally empty shell has one too.", "In our tests against measurement (in arXiv:1505.05245 and arXiv:2007.11150), r²SCAN put the d states of Zn and Cd 1.6 to 3.2 eV too high.", "Energies are from the Fermi level, and states are counted down to −17 eV. A shell may have gaps between its marks, so its centre is a mean and needn't be a level. Weight in a distant band can pull a mark far out, and the centre too.", "Densities of states are of both spins, and are converged to about 5%, except beside narrow peaks and in dips. Those at the Fermi level are averaged over about 0.1 eV, so beside a steep edge they take in its tail.", "The rest of the states lies in shells that aren't named, such as most elements' outer s, or in no orbital, as between the atoms. Most metals' empty p shells aren't projected on, so their neighbours' counts and shares take in part of that weight.", "The empty d shell of Sr is projected on for the shares, and not for the counts.", "The d shell of Sr is wide enough to take in part of the neighbours' states, so its weight at the Fermi level can be too high."], "caution": "The crystal's structure or ground state is in some doubt; see the notes after the results.", "values": {"filled_shells": {"Zn 3d": {"electrons_per_atom": 10.0, "centre_eV": -7.33, "lower_mark_eV": -7.4, "upper_mark_eV": -7.3}, "Al 3p": {"electrons_per_atom": 3.6, "centre_eV": -1.4, "lower_mark_eV": -3.8, "upper_mark_eV": -0.3}}, "states_at_the_fermi_level_per_eV_per_atom": 0.54, "mean_states_per_eV_per_atom_in_ranges_from_the_fermi_level": {"−1.5 to 0 eV": 0.62, "−0.3 to 0 eV": 0.56, "0 to 0.3 eV": 0.63, "0 to 1.5 eV": 0.73}, "shares_at_the_fermi_level_percent": {"Sr 4d": 54, "Al 3p": 24, "the rest": 22}, "states_at_the_fermi_level_per_eV_per_atom_of_its_element": {"Sr 4d": 0.58, "Zn 3d": 0.007, "Al 3p": 0.51}}, "structure": {"cell": {"a": 6.098, "b": 4.638, "c": 9.37, "beta": 101.92}, "sites": [["Sr", "2e", 0.2211, 0.25, 0.4334], ["Sr", "2e", 0.7157, 0.25, 0.9213], ["Zn", "2e", 0.1797, 0.25, 0.7762], ["Al", "2e", 0.6793, 0.25, 0.272]], "relaxed_in": "r²SCAN", "starting_structure": "a calculated one from the Alexandria database"}, "ground_state": {"method": "r²SCAN", "program": "our DFT code", "energy_above_hull_meV_per_atom": 25, "magnetic_order": "ferromagnetic"}, "notes_on_the_results": {"notes": ["Within 1.5 eV of the Fermi level the density of states, per eV and atom and averaged over about 0.1 eV, is highest (0.88) at +1.05 eV. Within 1.5 eV of the Fermi level it is lowest (0.44) at the lower end of that range.", "The remaining notes are on the crystal's structure and ground state.", "Another structure of this formula, one from Alexandria in space group R3m, lies 14 meV per atom below the crystal.", "DFT often gives a metal weak moments that the real one lacks, so this one's may not be real."]}, "run_times": {"this_property": ["Our DFT code, r²SCAN single point with density of states, 2 runs (8 atoms, 192 k-points, 1,078-point k-mesh for the density of states, spin-polarised): 84 s to 2.0 min each on 16 vCPUs (Intel Xeon).", "Of these, the runs added for the analysis of the shells (methods run: r²SCAN) used 31 vCPU-minutes.", "Of these, the runs added for the analysis of the Fermi level (methods run: r²SCAN) used 22 vCPU-minutes.", "A calculation may also rest on runs that weren't added for it."]}}